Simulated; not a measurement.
{"formula": "SrTiO3", "space_group": "Imma", "property": "core-level shift in X-ray photoemission", "of": {"line": "O 1s", "reference": "IrO₂, in space group 136"}, "method": {"name": "r²SCAN without spin–orbit coupling, with a core electron taken out of one atom in a supercell of 80 atoms, and the valence electrons relaxed (ΔSCF). Our own script subtracts the reference crystal's result", "program": "VASP 6.6.1, with our DFT code and pydefect 0.10.1 for a charged supercell's images", "known_error": "In our tests on 16 lines of oxides with a gap, 11 shifts were 0.4 to 1.5 eV above the measured ones, by 1.1 on average, and the others, which were Ti's and those of the narrow-gap Bi₂O₂Se, were up to 0.8 below them."}, "notes": ["The hole leaves the supercell charged. The screening part includes a correction of +0.37 eV for its periodic images, with the electrons' permittivity of 5.6 to 5.7 that our DFT code gives in r²SCAN.", "Counted from the valence band's top, as the known error's measurements of such crystals are too, a shift tells as much of that top as of the atom's charge. Counted from the Fermi level, as most spectra are, the line would lie higher by up to that top's real distance from the conduction band. The top is r²SCAN's, whose error differs between kinds of state, so a small shift between two crystals with unlike tops may be the functional's.", "The sites of O are numbered as the structure lists them, and a value without a site is the mean over its atoms.", "A positive shift is a higher binding energy than the reference's. The initial-state part is from the level's depth in the ground state, and the screening part is positive where the hole is screened less well than in the reference. Satellites, vibrations and surfaces are left out.", "The level's depth is from the crystal's own cell, and the screening part from two runs of the supercell with the same settings, with the hole and without. There the hole's atom is a species of its own, and the others may have softer PAW files.", "The reference was calculated at its measured structure.", "The remaining notes are on the crystal's structure and ground state.", "The gap in r²SCAN is typically 20 to 30% too narrow, by our tests."], "structure": {"cell": {"a": 5.522, "b": 7.805, "c": 5.53}, "sites": [["Sr", "4e", 0, 0.25, 0.5003], ["Ti", "4a", 0, 0, 0], ["O", "4e", 0, 0.25, 0.0228], ["O", "8g", 0.25, 0.5115, 0.25]], "relaxed_in": "r²SCAN", "starting_structure": "a calculated one from the Open Quantum Materials Database"}, "values": {"binding_energy_from_the_valence_band_top_eV": 527.73, "binding_energy_shift_eV": -2.27, "initial_state_part_eV": -3.42, "screening_part_eV": 1.15, "binding_energy_from_the_valence_band_top_by_site_eV": {"O1": 527.72, "O2": 527.73}, "binding_energy_shift_by_site_eV": {"O1": -2.28, "O2": -2.27}, "initial_state_part_by_site_eV": {"O1": -3.42, "O2": -3.42}, "screening_part_by_site_eV": {"O1": 1.15, "O2": 1.15}, "counted_from": "the valence band's top", "reference_counted_from": "the Fermi level"}, "ground_state": {"method": "r²SCAN", "program": "our DFT code", "energy_above_hull_meV_per_atom": 0, "magnetic_order": "none"}, "notes_on_the_results": {"notes": ["The remaining notes are on the crystal's structure and ground state.", "The crystal's relaxation began in space group Pnma with 20 atoms in the primitive cell, and ended within 0.03 Å of the higher symmetry of space group Imma."]}, "run_times": {"this_property": ["Our DFT code, r²SCAN DFPT permittivity and Born charges with their ground state (10 atoms, 144 k-points, further k-points of its own for the field's response): 12 s on 16 vCPUs (AMD EPYC).", "pydefect, image-charge correction: 2 s on 4 vCPUs (AMD EPYC).", "Its runs, timed or not, include those on its reference."]}}